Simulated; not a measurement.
{"formula": "NbVAl2", "space_group": "I4/mmm", "property": "plasma frequency and Fermi velocity", "method": {"name": "r²SCAN", "program": "The DFT code and BoltzTraP2 26.3.1", "known_error": "In our tests on 28 metals, its plasma frequencies missed the measured ones by 13% in the median and were mostly too high, most of all in the magnets Fe and FeSn, at 1.7 and 2.6 times the measured."}, "notes": ["BoltzTraP2 interpolated the bands from 701 irreducible k-points. The sums over the Fermi surface are at 300 K, without spin–orbit coupling, averaged over magnetic domains. The plasma frequency is Drude's, unscreened. All electrons are taken to have one mean free path λ, which isn't calculated. Correlations that make electrons heavier are left out.", "These are the figures of the magnetic order that is given, and can change much with that order."], "caution": "The crystal's structure or ground state is in some doubt; see the notes after the results.", "values": {"plasma_frequency_eV": 4.27, "rms_fermi_velocity_1e5_m_per_s": 4.94, "resistivity_times_mean_free_path_1e-16_ohm_m2": 14.3, "lowest_plasma_frequency_eV": 3.31, "highest_plasma_frequency_eV": 5.73, "resistivity_times_mean_free_path_along_best_axis_1e-16_ohm_m2": 8.93, "resistivity_times_mean_free_path_along_worst_axis_1e-16_ohm_m2": 20.3}, "structure": {"cell": {"a": 3.87, "c": 8.285}, "sites": [["Nb", "2a", 0, 0, 0], ["V", "2b", 0, 0, 0.5], ["Al", "4d", 0, 0.5, 0.25]], "relaxed_in": "r²SCAN", "starting_structure": "a calculated one from the Alexandria database"}, "ground_state": {"method": "r²SCAN", "program": "dft", "energy_above_hull_meV_per_atom": 99, "magnetic_order": "antiferromagnetic"}, "notes_on_the_results": {"notes": ["The plasma frequency is 3.31 eV in the ab plane and 5.73 along c, with a root mean square of 4.27. On their own k-mesh, these sums have 0.44 states per eV and atom at the Fermi level.", "The resistivity times λ is 20.3 × 10⁻¹⁶ Ω m² in the ab plane and 8.93 along c, with a harmonic mean of 14.3.", "The remaining notes are on the crystal's structure and ground state.", "Only some starts reach its moments, and DFT often gives such a metal moments that the real one lacks, so this one's may not be real."]}, "run_times": {"this_property": ["r²SCAN single point with band energies, 5 runs (8 atoms, 1,728 k-points, spin-polarised): from 15 s (bands at 108 k-points) to 24 s (bands at 701 k-points) on 16 vCPUs, summing to 1.7 min.", "BoltzTraP2, band interpolation and Boltzmann transport, 3 runs (8 atoms, 14 bands): from 6 s (108 irreducible k-points) to 11 s (701 irreducible k-points) on 4 vCPUs (AMD EPYC), summing to 26 s.", "Together these used 29 vCPU-minutes."]}}